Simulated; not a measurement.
{"formula": "LaC2", "space_group": "I4/mmm", "property": "relaxed structure and ground state", "method": {"name": "LAK", "program": "VASP 6.6.1", "in_general": "The crystal is relaxed with density functional theory in VASP, a plane-wave PAW code, using LAK, a meta-GGA functional, with spin. DFT starts from a learned potential's guess (PET-MAD or PET-OMat) where that lies near the starting structure, and from the starting structure too where the guess goes far. A few collinear magnetic orders are tried wherever a moment survives, and the relaxation keeps the starting symmetry unless such an order lowers it. All this is at 0 K, for perfectly ordered crystals, without zero-point energy, spin–orbit coupling, a Hubbard U or long-range dispersion forces. VASP gives the energies, forces and stresses, and our own optimiser moves the atoms and the cell, with the stress corrected for the finite cutoff."}, "values": {"volume_Å3_per_atom": 17.73, "density_g_per_cm3": 5.09, "formation_energy_eV_per_atom": -0.253, "band_gap_eV": 0.0, "magnetic_order": "none"}, "structure": {"cell": {"a": 4.007, "c": 6.625}, "sites": [["La", "2a", 0, 0, 0], ["C", "4e", 0, 0, 0.4027]], "relaxed_in": "LAK", "starting_structure": "a measured one from the Crystallography Open Database", "before_relaxation": {"space_group": "I4/mmm", "cell": {"a": 3.934, "c": 6.572}, "sites": [["La", "2a", 0, 0, 0], ["C", "4e", 0, 0, 0.403]]}}, "measured": ["Measured at an unlisted temperature: a = 3.934 Å and c = 6.572 Å (Atoji et al., Journal of the American Chemical Society 80, 1804, 1958; COD 4124622). The relaxed volume is 4.6% larger. In the measured cell, the relaxed fractional coordinates put every atom within 0.01 Å of its measured place."], "notes_on_the_results": {"notes": ["Relaxed LaC₂: space group I4/mmm, 3 atoms in the primitive cell, 17.73 Å³ per atom, 5.09 g/cm³", "Neighbours: La has 10 C (2 at 2.67 and 8 at 2.91 Å) and 4 La at 4.01 Å. C has 1 C at 1.29 Å and 5 La (1 at 2.67 and 4 at 2.91 Å).", "Formation energy: −0.253 eV per atom, from double hcp La (space group P6_3/mmc, antiferromagnetic in LAK, unlike the real metal) and graphite (space group P6_3/mmc).", "Magnetism: no moments. No lower state came from starting with parallel spins.", "Band gap (LAK): none, so it is a metal. The density of states at the Fermi level, averaged over about 0.1 eV, is 0.34 per eV per atom."]}, "run_times": {"this_calculation": ["VASP, LAK single point, 3 runs (3 atoms, light settings): from 32 s (432 k-points) to 70 s (432 k-points, spin-polarised) on 4 vCPUs, summing to 2.4 min.", "The learned potential PET-OMat, finite-difference Hessian to precondition DFT's relaxation, 2 runs (3 atoms): 10 to 11 s each on 4 vCPUs (Intel Xeon).", "VASP, LAK relaxation (3 atoms, 432 k-points, 3 steps): 90 s on 4 vCPUs (AMD EPYC).", "VASP, LAK relaxation (3 atoms, 2,000 k-points, 3 steps): 2.0 min on 16 vCPUs (AMD EPYC).", "VASP, LAK single point with band energies (3 atoms, 800 k-points, bands at 194 k-points): 1.8 min on 4 vCPUs (AMD EPYC).", "Together these used 57 vCPU-minutes."]}}